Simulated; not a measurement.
{"formula": "Sr2NpPuO6", "space_group": "P2_1/c", "property": "refractive index and optical absorption", "method": {"name": "r²SCAN by independent particles, moved to HSE06's gap, without excitons, local fields, phonons or spin–orbit coupling", "program": "dft", "known_error": "We have no test on magnets, and in our tests on 54 other crystals with direct gaps over 1.2 eV, it missed the refractive index measured below the gap by 3% on average."}, "notes": ["Spin–orbit coupling, which is left out, splits a partly filled f shell, and may change the gap and this spectrum markedly.", "The onsets share the error of HSE06's gap. We have no test on such magnets, and in our tests on four magnetic dioxides of actinides HSE06 missed the measured gap by 0.3 eV on average.", "The remaining notes are on the crystal's structure and ground state.", "A partly filled 5f shell has several states in r²SCAN, and a calculation can end in one that is up to 0.1 eV per atom above the lowest, with another gap and another ranking of the magnetic orders.", "The ground state's moments on neptunium and plutonium are the spins alone, without the orbital moments that spin–orbit coupling brings. The real moments on neptunium and plutonium, and their order, may be quite different, or they may vanish.", "r²SCAN puts the filled 5f levels of neptunium and plutonium too high and the empty ones too low, so the real gap may be much wider than r²SCAN's, as it was by 1.5 to 2 eV in our tests of three dioxides.", "r²SCAN can choose the wrong magnetic order, or give one to a crystal that really has none."], "caution": "Some of these results are doubtful; see the notes after them.", "values": {"refractive_index_at_long_wavelengths": 2.09, "electronic_permittivity": 4.38, "refractive_index_at_589_nm": 2.25, "refractive_index_at_589_nm_by_polarisation": {"perpendicular to the ab plane": 2.19, "along a": 2.26, "along b": 2.29}, "birefringence_at_long_wavelengths": 0.062, "birefringence_at_589_nm": 0.101, "abbe_number": null, "onset_of_direct_absorption_at_1_per_μm_eV": 2.55, "onset_above_band_gap_eV": 0.1, "onset_of_direct_absorption_at_10_per_μm_eV": 2.63, "direct_absorption_at_589_nm_per_μm": 0, "efficiency_of_an_ideal_solar_cell_0.5_μm_thick_by_direct_absorption_percent": 11.4}, "structure": {"cell": {"a": 5.984, "b": 6.153, "c": 10.464, "beta": 125.05}, "sites": [["Sr", "4e", 0.2406, 0.0471, 0.7527], ["Np", "2a", 0, 0, 0], ["Pu", "2d", 0.5, 0, 0.5], ["O", "4e", 0.1427, 0.204, 0.4401], ["O", "4e", 0.2478, 0.7008, 0.4472], ["O", "4e", 0.3548, 0.0455, 0.2495]], "relaxed_in": "r²SCAN", "starting_structure": "a calculated one from the Alexandria database"}, "ground_state": {"method": "r²SCAN", "program": "dft", "energy_above_hull_meV_per_atom": 9, "magnetic_order": "ferromagnetic"}, "notes_on_the_results": {"notes": ["Every transition is moved up by 1.86 eV, which makes the least direct gap 2.44 eV, as in HSE06. That is also its band gap.", "The transition across r²SCAN's least direct gap, at Γ, is forbidden or nearly so: its Kane energy 2|p|²/m is under 0.01 eV. The first transition at that point whose mean Kane energy is 1 eV or more lies 3.03 eV higher.", "The polarisations' onsets lie close together: their spread, from where one reaches 1 per μm to where all do, is 0.02 eV.", "Up to 9 eV, the mean ε₂, smoothed by 0.1 eV, has peaks of 3.0 at 2.7 eV, 2.9 at 3.2 eV, 1.2 at 4.7 eV and 4.1 at 7.9 eV.", "The mean index rises by 0.4614 from 656 to 486 nm, for an Abbe number of 2.7, which doesn't count, since the crystal absorbs at or near those wavelengths.", "Sunlight (AM1.5G) offers 6.9 mA/cm² above the band gap of 2.44 eV, of which a film 500 nm thick on a mirror, with no reflection at its front, absorbs 5.8. With only the radiative loss of a perfect absorber with that gap, a film's efficiency would be 11.4%. That is as uncertain as the absorption near the edge.", "The shift exceeds the gap that it corrects, so the strength of the absorption near the edge is uncertain. Where that absorption is strong, the index is uncertain too, even at long wavelengths. In a magnet one shift for all transitions is crude, and those within an ion's own shell, which colour many such crystals, are missing. With Np and Pu, spin–orbit coupling could lower the edge by anything from almost nothing to about 1.2 eV, and no value from this spectrum is corrected for that. If p, d or f levels of Np and Pu form a band edge, spin–orbit coupling mixes them, which can brighten a weak or forbidden transition, though not one that parity forbids. r²SCAN misplaces the f levels of Np and Pu, so the transitions from or to them are unreliable."]}, "run_times": {"this_property": ["HSE06 single point with band energies, 2 runs (20 atoms, 24 k-points, bands at 6 k-points, spin-polarised): 11 to 15 min each on 16 vCPUs.", "PBEsol+U single point, 2 runs (20 atoms, 8 k-points, spin-polarised): 28 s to 3.3 min each on 4 vCPUs (Intel Xeon).", "PBEsol+U search for the lowest filling of the orbitals (20 atoms, 8 k-points, spin-polarised, light settings): 7.3 min on 4 vCPUs (Intel Xeon).", "r²SCAN single point with independent-particle optics, 2 runs (20 atoms, 140 k-points, spin-polarised): 3.9 min (1 k-point for the optics, 95 empty bands) and 28 min (134 empty bands, k·p interpolation between the k-points) on 16 vCPUs (Intel Xeon).", "Together these used 16 vCPU-hours."]}}